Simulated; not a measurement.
{"formula": "Zr6CI14", "space_group": "Cmce", "property": "effective masses", "method": {"name": "r²SCAN+rVV10 without spin–orbit coupling or phonons, as the bare bands' conductivity masses, averaged over each edge's carriers at 300 K", "program": "The DFT code and BoltzTraP2 26.3.1", "known_error": "In our tests against HSE06 with spin–orbit coupling, r²SCAN's mean masses were 8% off for the electrons of 12 semiconductors and 13% off for the holes of nine, which were mostly too light."}, "notes": ["A carrier's mass is the harmonic mean over directions.", "The distance to the next band is the least at one k-point, among the states within 0.1 eV of the edge.", "A density-of-states mass gives the effective density of states at 300 K, and can lie under the conductivity mass where a band isn't parabolic.", "Spin–orbit coupling on its heavy atoms can change the masses markedly.", "Coordinates of k are in the reciprocal axes of the conventional cell."], "caution": "Some of these results are doubtful; see the notes after them.", "structure": {"cell": {"a": 15.774, "b": 14.315, "c": 12.886}, "sites": [["Zr", "8f", 0, 0.1336, 0.0966], ["Zr", "16g", 0.1067, 0.0636, 0.8909], ["C", "4a", 0, 0, 0], ["I", "8d", 0.2536, 0, 0], ["I", "8e", 0.25, 0.3475, 0.25], ["I", "8f", 0, 0.1522, 0.7338], ["I", "16g", 0.1248, 0.0909, 0.2498], ["I", "16g", 0.1252, 0.2425, 0.991]], "relaxed_in": "r²SCAN+rVV10", "starting_structure": "a calculated one from the Materials Project"}, "values": {"electron_mass_mₑ": 1.0, "electron_masses_by_direction_mₑ": {"along a": 0.74, "along b": 0.92, "along c": 1.8}, "electron_density_of_states_mass_mₑ": 0.89, "effective_density_of_conduction_states_at_300_K_per_cm3": 2.1e+19, "conduction_bottom_at": "zone-boundary point k = (1, 0, 0)", "distance_to_the_next_conduction_band_eV": 0.08, "hole_mass_mₑ": 2.5, "hole_masses_by_direction_mₑ": {"along a": 1.7, "along c": 1.9, "along b": 13}, "hole_density_of_states_mass_mₑ": 2.5, "effective_density_of_valence_states_at_300_K_per_cm3": 1e+20, "valence_top_at": "Γ", "distance_to_the_next_valence_band_eV": 0.04}, "ground_state": {"method": "r²SCAN+rVV10", "program": "dft", "energy_above_hull_meV_per_atom": 0, "magnetic_order": "none"}, "notes_on_the_results": {"notes": ["A check of the slopes at some points suggests that the interpolation makes the holes about 12% too heavy.", "The remaining notes are on the crystal's structure and ground state.", "At its size, the gap in r²SCAN+rVV10 is typically 20 to 40% too narrow, by our tests, and can be under half the real one."]}, "run_times": {"this_property": ["r²SCAN+rVV10 single point with band energies, 6 runs (42 atoms, 16 k-points): from 35 s (bands at 12 k-points) to 9.6 min (bands at 320 k-points) on 16 vCPUs (Intel Xeon), summing to 37 min.", "BoltzTraP2, band interpolation and Boltzmann transport (42 atoms, 8 bands, 332 irreducible k-points): 4 s on 4 vCPUs (Intel Xeon).", "Together these used 9.9 vCPU-hours."]}}